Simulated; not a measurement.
{"step": "Pt(acac)* + O* → Pt(CH3C(O)CHC(CH2)O)* + OH*", "abbreviations": {"acac": "acetylacetonate, C5H7O2"}, "face": "Pt(111)", "about": "Part of a network of reactions for the thermal atomic layer deposition of Pt on itself. The slab was cut from the crystal at rev-vdW-DF2's lattice (a = 3.954 Å), and is 6.8 Å thick, with its lowest 50% of atoms held. In rev-vdW-DF2's tests of this slab with Cl, CO and an adatom, a finer k-mesh than the energies' moved an energy of adsorption by up to 0.02 eV (1.5%), a wider cell (where the site was the same) by 0.03 eV (1.7%), and more held layers by 0.04 eV (2.7%), where the percentages are of those energies' mean size.", "method": "Plane-wave PAW DFT in our DFT code. rev-vdW-DF2 made the structures and vibrations, from starts that learned potentials proposed, and r²SCAN+rVV10, optB88-vdW and RPBE are single points on those structures. optB88-vdW is close kin to rev-vdW-DF2, so their agreement shows little, and RPBE has no dispersion, so it binds large fragments too weakly. A star marks what is adsorbed. Each fragment is alone in its cell on a clean face, where a film that grows is crowded and rough. Energies are electronic, with no zero-point energy unless they say so. The slab is Pt76, with its lowest 38 atoms held, in a cell of 1.29 nm² by 25 Å, with a dipole correction. Its k-mesh is 2×2 shifted for structures and 3×3 shifted for energies, which are extrapolated from a Gaussian smearing of 0.2 eV. Each energy had a search for lower electronic states. rev-vdW-DF2's also tested for a magnet, and the other methods have spin only where it found one. Wavenumbers are with the slab held still, so by the reduced mass the stretch of a bond to one of its atoms is too low, by up to about half where that atom is much the lighter. Reactants and products are each at their lowest found, and apart, from runs that aren't among those timed here. Atoms count as bonded within 1.22 times the sum of their covalent radii plus 0.1 Å, and hollows of different stacking aren't told apart.", "search": "The learned potential PET-MAD began 18 scans and 40 guesses with the bonds half made, and refined the lowest, which it also tried at 24 other places. Another learned potential climbed from 32 copies of the lowest tops. DFT tried 3 of the lowest paths, and a lower one may exist. Moves between sites and conformers are taken to be faster than the step. One calculator jumped between all these structures, which is the likely cause of any warning on its trajectory's energy.", "known_errors": ["Against 15 barriers of small molecules on Ru, Rh, Ir and NiAl, derived from measurements (three are those of functionals that match molecular beams, one of them RPBE), the mean absolute error was 0.41 eV (46% of the mean size) in rev-vdW-DF2, 0.50 (55%) in r²SCAN+rVV10, 0.35 (39%) in optB88-vdW and 0.16 (18%) in RPBE. On average rev-vdW-DF2 put the 7 from the gas 0.56 eV (77%) too low, the 5 splittings on the surface 0.29 eV (31%) too low and the 3 recombinations 0.28 eV (22%) too high. In rev-vdW-DF2, 29 differences between them of over 0.2 eV (0.87 on average) were 58% off, and 86% had the right sign. So rev-vdW-DF2 missed our pass mark (0.2 eV and 25%, with differences under 50% off and 85% right in sign). RPBE met it. Trends between faces are barely tested. No measured case had a halogen, a precursor or a large ligand, or was on Mo or a silicide.", "In all 26 whole reactions that were checked against tabulated enthalpies (of metal halides, carbonyls and RuO₄), all four methods put the way from the gaseous precursor to the film too far uphill, by a mean 1.6 to 1.9 eV a molecule (47% to 57% of the mean size). Their spread doesn't show this error, and how it's shared among the steps is unknown.", "A random 162 steps were searched again on PET-MAD alone, about three times as hard and from another seed. In rev-vdW-DF2 its top was over 0.1 eV lower (about 14% of a typical barrier) in 24, and that much higher in 11. Only 10 of the lower ones were converged saddles that lead to the products, and those were at most 0.5 eV lower.", "As a test of the program alone, VASP made r²SCAN+rVV10 single points on the same structures for 1099 steps of smaller fragments without spin. Its barriers differed from our DFT code's by a mean 0.004 eV (0.6% of their mean size), and by at most 0.03."], "outcome": "The top is a saddle that was converged on DFT's forces, with a negative curvature along its mode. DFT relaxations from its two sides gave the structures before and after it. Those could stop at 0.05 eV/Å, so either may be a shelf and no true minimum.", "top_above_the_reactants_eV": {"rev-vdW-DF2": 1.06, "r²SCAN+rVV10": 0.98, "optB88-vdW": 1.12, "RPBE": 1.73, "range": "0.75 eV, 61% of their mean size (0.14 eV without RPBE)"}, "reaction_energy_eV": {"rev-vdW-DF2": -0.21, "r²SCAN+rVV10": -0.41, "optB88-vdW": -0.14, "RPBE": 0.66, "range": "1.07 eV, 301% of their mean size (0.27 eV without RPBE)", "signs": "differ, but only by RPBE's"}, "rates": {"about": "By transition-state theory, at kT/h over the highest in free energy of the top and the two sides, with no tunnelling, diffusion or count of equivalent paths. Where two fragments meet, a constant is per site, and is to be multiplied by both coverages. The adsorbate's atoms vibrate harmonically on a rigid slab, with imaginary modes and those under 50 cm⁻¹ raised to that, which understates the entropy of what is loosely bound.", "°C": [200, 300, 400], "forward": {"rev-vdW-DF2_zero_point_change_to_the_top_eV": -0.13, "rev-vdW-DF2_prefactor_over_the_top_at_300_°C_per_s": "1.3e+11", "log10_rate_constant_per_s": {"rev-vdW-DF2": [1.2, 2.9, 4.1], "r²SCAN+rVV10": [2.1, 3.6, 4.8], "optB88-vdW": [0.5, 2.3, 3.6], "RPBE": [-5.9, -3.0, -0.9], "range": [8.0, 6.6, 5.7], "range_without_RPBE": [1.6, 1.3, 1.2]}}, "backward": {"rev-vdW-DF2_zero_point_change_to_the_top_eV": -0.11, "rev-vdW-DF2_prefactor_over_the_top_at_300_°C_per_s": "6.2e+12", "log10_rate_constant_per_s": {"rev-vdW-DF2": [0.3, 2.5, 4.1], "r²SCAN+rVV10": [-0.8, 1.6, 3.3], "optB88-vdW": [0.4, 2.6, 4.1], "RPBE": [2.5, 4.3, 5.6], "range": [3.3, 2.7, 2.3], "range_without_RPBE": [1.2, 1.0, 0.8]}}}, "in_rev-vdW-DF2": {"apart": {"Pt(acac)*": "Pt to 3 Pt", "O*": "O to 3 Pt", "Pt(CH3C(O)CHC(CH2)O)*": "Pt to 3 Pt; C to 1 Pt (×2)", "OH*": "O to 2 Pt"}, "along_the_path": {"before": {"eV_against_the_top_on_the_structures_mesh": -0.82, "parting_C11–H14_Å": 1.1, "forming_H14–O16_Å": 2.86, "bonded": "Pt to 3 Pt; C to 1 Pt; O to 3 Pt"}, "top": {"eV_against_the_top_on_the_structures_mesh": 0.0, "parting_C11–H14_Å": 1.59, "forming_H14–O16_Å": 1.09, "bonded": "Pt to 3 Pt; C to 1 Pt; O to 2 Pt"}, "after": {"eV_against_the_top_on_the_structures_mesh": -0.03, "parting_C11–H14_Å": 1.84, "forming_H14–O16_Å": 1.02, "bonded": "Pt to 3 Pt; C to 1 Pt; O to 2 Pt"}}, "at_the_top": {"bonds_to_the_slab_Å": {"Pt1–Pt(s)": [2.52, 2.54, 2.64], "C8–Pt(s)": [2.13], "O16–Pt(s)": [2.11, 2.12]}, "own_bonds_Å": {"C2–C6": 1.49, "Pt1–O7": 2.16, "C6–O7": 1.25, "C6–C8": 1.5, "C8–C10": 1.51, "C10–C11": 1.4, "Pt1–O15": 2.09, "C10–O15": 1.3}, "bader_charge_e": -0.37, "bader_charges_e": {"Pt1": 0.42, "C2": 0.01, "C6": 0.85, "O7": -1.03, "C8": -0.07, "C10": 0.71, "C11": -0.15, "O15": -1.01, "O16": -0.89}, "work_function_eV": {"clean": 5.95, "with_it": 5.15}, "d_band_centre_of_the_bonded_atoms_when_clean_eV": -2.18, "largest_move_of_a_slab_atom_Å": 0.56, "wavenumbers_cm-1": "155i 70 73 83 91 127 132 160 166 208 231 251 262 307 326 371 434 484 522 580 611 650 678 685 840 895 956 980 997 1015 1041 1062 1153 1236 1274 1331 1352 1397 1408 1417 1536 1642 2925 2981 3008 3040 3062 3136", "structure_Å": "Pt1 0.00 0.00 1.97; C2 -3.66 1.37 3.68; H3 -3.62 2.09 4.51; H4 -4.10 0.42 4.02; H5 -4.30 1.81 2.90; C6 -2.29 1.16 3.13; O7 -1.74 0.04 3.25; C8 -1.59 2.31 2.50; H9 -2.21 3.22 2.51; C10 -0.24 2.56 3.12; C11 0.11 3.84 3.56; H12 0.97 3.94 4.22; H13 -0.67 4.60 3.63; H14 0.90 4.35 2.28; O15 0.58 1.56 3.23; O16 1.47 4.59 1.38; Pt(s) -0.84 -1.38 0.02; Pt(s) -1.33 1.71 0.47; Pt(s) 1.55 0.33 0.02; Pt(s) 1.05 3.06 -0.02; Pt(s) 0.70 6.03 0.04"}}, "run_times": ["a search for a fragment's poses with the learned potential PET-MAD (91 atoms): 1,266 s on 16 vCPUs (Intel Xeon).", "a search for a step's saddles with the learned potential PET-MAD (92 atoms): 1,689 s on 16 vCPUs (AMD EPYC).", "rev-vdW-DF2 search for a saddle and its ends in our DFT code, with the learned potential PET-MAD choosing the steps (92 atoms): 3,936 s on 16 vCPUs (Intel Xeon).", "rev-vdW-DF2 relaxation of a slab in our DFT code (76 atoms): 85 s on 16 vCPUs (Intel Xeon).", "rev-vdW-DF2 single point on a slab in our DFT code, with a search for lower electronic states, 3 runs (76 to 92 atoms): 26 to 1,156 s each on 16 vCPUs (AMD EPYC, Intel Xeon).", "r²SCAN+rVV10 single point on a slab in our DFT code, with a search for lower electronic states, 2 runs (76 to 92 atoms): 201 to 573 s each on 16 vCPUs (AMD EPYC, Intel Xeon).", "optB88-vdW single point on a slab in our DFT code, with a search for lower electronic states, 2 runs (76 to 92 atoms): 106 to 262 s each on 16 vCPUs (AMD EPYC, Intel Xeon).", "RPBE single point on a slab in our DFT code, with a search for lower electronic states, 2 runs (76 to 92 atoms): 59 to 88 s each on 16 vCPUs (AMD EPYC, Intel Xeon).", "searches for saddles and their ends with a learned potential, and not DFT (92 atoms): 24 s on one shared H100.", "rev-vdW-DF2 force constants of an adsorbate by finite differences in our DFT code, 3 runs (92 atoms): 687 to 2,058 s each on 16 vCPUs (AMD EPYC, Intel Xeon)."]}